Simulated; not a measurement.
{"formula": "Ba3LaRuIrO9", "space_group": "P6_3mc", "property": "orbital make-up of the electronic states", "method": {"name": "r²SCAN, with Löwdin's projections of the states", "program": "our DFT code", "known_error": "In our tests on 61 crystals, our DFT code and VASP agreed within 0.05 eV on a centre and 1 point on a share nine times in ten, but another choice of orbitals often changes a share by 10 to 60% of itself, and typically moves a centre by 0.1 eV, or by 0.3 for an early metal's d and 0.7 for a metal's p."}, "notes": ["Our DFT code projects the states on free atoms' orbitals, made orthogonal by Löwdin's method, and our own script averages over energy, so counts and shares are approximate.", "A shell's centre is the mean energy of the middle 80% of its filled states, over all its element's atoms, and its marks are the means around their 10% and 90% points. Its count includes its share of the bonds, so a formally empty shell has one too.", "What a shell has below the lowest energy that is counted, as in the 2s bands of N, O and F, is left out, so its count can be short.", "Energies are from the valence-band top, and states are counted down to −12 eV, or −17 for Ba 5p. A shell may have gaps between its marks, so its centre is a mean and needn't be a level. Weight in a distant band can pull a mark far out, and the centre too.", "The shares of the highest filled and the lowest empty state are means over any states that are degenerate with them. Those within 0.3 eV can differ, since a flatter band nearby can outweigh that state.", "The rest of the states lies in shells that aren't named, such as most elements' outer s, or in no orbital, as between the atoms. Most metals' empty p shells aren't projected on, so their neighbours' counts and shares take in part of that weight.", "The empty d shell of Ba is projected on for the shares, and not for the counts.", "The d shells of Ba and La are wide enough to take in part of the neighbours' states, so their weight in the filled states can be too high.", "The f shell of La is empty in the free atom, so its count is mixed in from other states, and its weight in the filled states depends much on the projection.", "These states are calculated without spin–orbit coupling, which would split Ba 5p and Ir 5d.", "The remaining notes are on the crystal's structure and ground state.", "The magnetic orders were compared without spin–orbit coupling, which is strong on Ru, and can change which is lowest.", "r²SCAN can choose the wrong magnetic order, or give one to a crystal that really has none."], "caution": "The crystal's structure or ground state is in some doubt; see the notes after the results.", "values": {"filled_shells": {"Ba 5p": {"electrons_per_atom": 5.9, "centre_eV": -12.51, "lower_mark_eV": -12.7, "upper_mark_eV": -11.9}, "La 5d": {"electrons_per_atom": 1.3, "centre_eV": -3.76, "lower_mark_eV": -6.3, "upper_mark_eV": -1.3}, "La 4f": {"electrons_per_atom": 0.3, "centre_eV": -2.89, "lower_mark_eV": -5.1, "upper_mark_eV": -0.8}, "Ru 4d": {"electrons_per_atom": 5.6, "centre_eV": -5.07, "lower_mark_eV": -6.9, "upper_mark_eV": -1.2}, "Ir 5d": {"electrons_per_atom": 6.6, "centre_eV": -3.81, "lower_mark_eV": -6.6, "upper_mark_eV": -0.2}, "O 2p": {"electrons_per_atom": 4.9, "centre_eV": -3.53, "lower_mark_eV": -6.1, "upper_mark_eV": -1.7}}, "shares_within_0.3_eV_of_the_valence_band_top_percent": {"Ir 5d": 51, "O 2p": 40, "Ru 4d": 3, "Ba 5d": 3, "La 5d": 1, "La 4f": 1, "the rest": 2}, "shares_within_0.3_eV_of_the_conduction_band_bottom_percent": {"Ru 4d": 44, "O 2p": 31, "Ir 5d": 17, "Ba 5d": 3, "La 5d": 2, "La 4f": 1, "the rest": 2}, "shares_of_the_highest_filled_state_percent": {"Ir 5d": 52, "O 2p": 43, "Ba 5d": 2, "Ru 4d": 1, "La 4f": 1, "the rest": 1}, "shares_of_the_lowest_empty_state_percent": {"Ru 4d": 52, "O 2p": 28, "Ir 5d": 9, "La 5d": 4, "Ba 5d": 3, "La 4f": 1, "the rest": 3}}, "structure": {"cell": {"a": 5.953, "c": 15.048}, "sites": [["Ba", "2a", 0, 0, 0], ["Ba", "2b", "1/3", "2/3", 0.1397], ["Ba", "2b", "1/3", "2/3", 0.8528], ["La", "2a", 0, 0, 0.2476], ["Ru", "2b", "1/3", "2/3", 0.4169], ["Ir", "2b", "1/3", "2/3", 0.5815], ["O", "6c", 0.1795, 0.8205, 0.3466], ["O", "6c", 0.1788, 0.8212, 0.6566], ["O", "6c", 0.4915, 0.5085, 0.4974]], "relaxed_in": "r²SCAN", "starting_structure": "a calculated one from the Materials Project"}, "ground_state": {"method": "r²SCAN", "program": "our DFT code", "energy_above_hull_meV_per_atom": 3, "magnetic_order": "antiferromagnetic"}, "notes_on_the_results": {"notes": ["The highest energy at which Ba 5p holds most of the states is −12.20 eV, and the next band begins 5.05 eV above that.", "The remaining notes are on the crystal's structure and ground state.", "The ground state's band edges weren't searched for again with spin–orbit coupling, so its gap with that may be too wide.", "Without a U, the gap in r²SCAN of a compound with moments on an open d shell can be several times too narrow."]}, "run_times": {"this_property": ["Our DFT code, r²SCAN single point with density of states, 2 runs (60 atoms, 45 k-points, 240-point k-mesh for the density of states, spin-polarised): 24 to 49 min each on 16 vCPUs (AMD EPYC).", "Of these, the runs added for the analysis of the shells (methods run: r²SCAN) used 13 vCPU-hours.", "Of these, the runs added for the analysis of the band edges (methods run: r²SCAN) used 6.5 vCPU-hours.", "A calculation may also rest on runs that weren't added for it."]}}